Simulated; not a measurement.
{"formula": "La2PdPtSn4", "space_group": "Amm2", "property": "relaxed structure and formation energy", "method": {"name": "r²SCAN", "program": "dft", "known_error": "On alloys and other crystals with few anions or none in our tests, it missed measured formation enthalpies by 0.05 eV per atom and volumes by 1.5% on average. Its competing phases and elements may have used any of our builds. Put on one zero, their energies agreed within 0.13 meV per atom in nine of ten, but about one magnetic run in fifty ended in another state."}, "notes": ["A learned potential took the relaxation's first steps, and DFT finished it. No distortion of lower symmetry was looked for, except any that an order of spins or orbitals brings, so the crystal may be unstable against one.", "The values with spin–orbit coupling rest on a further run, with no atom moved. All the others leave it out.", "The hull is built from a list of measured and predicted phases of these elements, in the same method. Most of those were relaxed by a learned potential and then loosely by DFT, which in a few left the potential's cell as it was.", "In our tests the cohesive energies of 22 transition metals missed by 0.4 eV per atom on average, and a compound carries its elements' errors in proportion.", "The states at the Fermi level are averaged over about 0.1 eV.", "A label such as La1 counts that element's sites, in the structure's order.", "The formation energy is relative to double hcp La, fcc Pd (ferromagnetic in r²SCAN, unlike the real metal; the moments lower that metal by about 10 meV per Pd atom), fcc Pt and grey Sn.", "r²SCAN puts grey tin, the reference for Sn, about 0.1 eV per atom too far below white tin, the metal (against the real difference in Mehl et al., arXiv:2010.07168). So a metal's formation energy can be about 0.1 eV too high for each Sn atom, as our fit to measured intermetallics also finds, with a wide scatter. That changes its energy above the hull only where elemental Sn is a competing phase."], "structure": {"cell": {"a": 4.66, "b": 4.559, "c": 19.114}, "sites": [["La", "2a", 0, 0, 0], ["La", "2b", 0.5, 0, 0.2173], ["Pd", "2a", 0, 0, 0.7865], ["Pt", "2b", 0.5, 0, 0.4315], ["Sn", "2a", 0, 0, 0.3596], ["Sn", "2a", 0, 0, 0.6506], ["Sn", "2b", 0.5, 0, 0.5675], ["Sn", "2b", 0.5, 0, 0.8569]], "relaxed_in": "r²SCAN", "before_relaxation": {"source": "a calculated one from the Open Quantum Materials Database", "space_group": "Amm2", "cell": {"a": 4.715, "b": 4.544, "c": 19.129}, "sites": [["La", "2a", 0, 0, 0], ["La", "2b", 0.5, 0, 0.218], ["Pd", "2a", 0, 0, 0.7856], ["Pt", "2b", 0.5, 0, 0.4323], ["Sn", "2a", 0, 0, 0.3607], ["Sn", "2a", 0, 0, 0.6496], ["Sn", "2b", 0.5, 0, 0.5685], ["Sn", "2b", 0.5, 0, 0.856]]}}, "values": {"formation_energy_eV_per_atom": -0.891, "energy_above_hull_meV_per_atom": 8, "cohesive_energy_eV_per_atom": 4.73, "band_gap_eV": 0.0, "states_at_fermi_level_per_eV_per_atom": 0.42, "unenhanced_sommerfeld_coefficient_mJ_per_K2_per_mol_of_atoms": 0.98, "density_g_per_cm3": 8.62, "volume_Å3_per_atom": 25.38, "magnetic_order": "none", "formation_energy_with_spin_orbit_eV_per_atom": -0.885, "band_gap_with_spin_orbit_eV": 0.0, "states_at_fermi_level_with_spin_orbit_per_eV_per_atom": 0.42, "dimensions_of_bonding": 3, "is_polar": true, "nearest_neighbours_Å": {"Pd–Sn": 2.6, "Pt–Sn": 2.6, "La–Sn": 3.5}, "neighbours": {"La1": "10 Sn at 3.51 to 3.67 Å and 4 Pt at 3.51 Å", "La2": "10 Sn at 3.50 to 3.66 Å and 4 Pd at 3.52 Å", "Pd": "5 Sn (1 at 2.60, 2 at 2.67 and 2 at 2.69 Å) and 4 La at 3.52 Å", "Pt": "5 Sn (1 at 2.60, 2 at 2.69 and 2 at 2.71 Å) and 4 La at 3.51 Å", "Sn1 and Sn4": "2 Pd at 2.67 to 2.69 Å, 2 Pt at 2.69 to 2.71 Å, 4 Sn at 3.26 Å and 4 La at 3.51 to 3.59 Å [distorted cuboctahedron]", "Sn2": "1 Pd at 2.60 Å, 2 Sn at 2.82 Å and 6 La (4 at 3.50 and 2 at 3.67 Å)", "Sn3": "1 Pt at 2.60 Å, 2 Sn at 2.82 Å and 6 La (4 at 3.51 and 2 at 3.66 Å)"}, "lowest_mixture_of_other_formulas": [{"formula": "LaPdSn2", "space_group": "Cmcm", "share_of_atoms": 0.5, "formation_energy_eV_per_atom": -0.85, "structure_is_from": "the Materials Project"}, {"formula": "LaPtSn2", "space_group": "Immm", "share_of_atoms": 0.5, "formation_energy_eV_per_atom": -0.95, "structure_is_from": "Alexandria"}], "energy_above_that_mixture_meV_per_atom": 8}, "notes_on_the_results": {"notes": ["Another structure of this formula, one from OQMD in space group Pm, lies 3 meV per atom below the crystal, which counts as a tie, and has nearly the same volume.", "No lower state came from starting with parallel or opposed spins."]}, "run_times": {"relaxation_and_ground_state": ["The learned potential PET-MAD, first guess at the structure, which DFT may not use (8 atoms): 9 s on 4 vCPUs (AMD EPYC).", "r²SCAN single point, 8 runs (8 atoms): from 16 s (240 k-points, light settings) to 61 s (540 k-points) on 4 vCPUs, summing to 4.4 min.", "r²SCAN single point, 4 runs (16 atoms, spin-polarised, light settings): from 19 s (80 k-points) to 63 s (120 k-points) on 16 vCPUs, summing to 2.3 min.", "r²SCAN relaxation (8 atoms, 216 k-points, 5 steps): 18 s on 16 vCPUs (Intel Xeon).", "r²SCAN single point with band energies (8 atoms, 280 k-points, bands at 214 k-points): 27 s on 16 vCPUs (Intel Xeon).", "r²SCAN single point with density of states (8 atoms, 100 k-points, 800-point k-mesh for the density of states): 65 s on 4 vCPUs (Intel Xeon).", "r²SCAN+SOC single point with density of states (8 atoms, 100 k-points, 800-point k-mesh for the density of states): 40 s on 16 vCPUs (Intel Xeon).", "Together these used 82 vCPU-minutes."]}}